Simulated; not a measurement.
{"formula": "LaMn3Ti4O12", "space_group": "Im-3", "property": "band gap", "method": {"name": "HSE06, without phonons or spin–orbit coupling", "program": "dft", "known_error": "In our tests HSE06 and r²SCAN disagreed on which magnets are half-metals, as on Co₂MnSi and Co₂FeSi, and we have no test of one spin's gap against measurement."}, "notes": ["HSE06 exaggerates a metal's splitting of the spins, and can make a half-metal of one that really has no such gap, or no moments.", "The calculation keeps the crystal's symmetry, so it could miss a gap that needs orbitals or charges to order, or atoms to pair.", "The remaining notes are on the crystal's structure and ground state.", "r²SCAN+U can choose the wrong magnetic order, or give one to a crystal that really has none."], "caution": "Some of these results are doubtful; see the notes after them.", "values": {"band_gap_eV": 0.0, "gap_of_one_spin_eV": 2.52, "sizes_of_the_largest_moments_within_atomic_spheres_μB": {"Mn": 4.19, "Ti": 0.15}}, "structure": {"cell": {"a": 7.589}, "sites": [["La", "2a", 0, 0, 0], ["Mn", "6b", 0, 0.5, 0.5], ["Ti", "8c", 0.25, 0.25, 0.25], ["O", "24g", 0, 0.1896, 0.2951]], "relaxed_in": "r²SCAN+U (U = 1.7 eV on Mn and 1.4 eV on Ti)", "starting_structure": "a calculated one from the Materials Project"}, "ground_state": {"method": "r²SCAN+U", "program": "dft", "energy_above_hull_meV_per_atom": 31, "band_gap_eV": 0.0, "magnetic_order": "ferromagnetic", "kind_of_order_is_decided_in_this_method": false}, "notes_on_the_results": {"notes": ["Those differ slightly, which adds to the error of any difference between the runs, and can by itself fail a check.", "It is a half-metal in HSE06: the majority spin has a gap of 2.52 eV, with the Fermi level about 2.3 eV above the gap's lower edge.", "In r²SCAN+U it is a half-metal too.", "HSE06's run for the gap ends with other moments than the ground state's: the net moment per formula unit goes from 16.00 to 14.00 μB.", "The remaining notes are on the crystal's structure and ground state.", "The lowest calculated mixture of competing phases rests on the fitted energy of Mn, with which that metal's compounds are usually off by 0.1 eV for each of its atoms, and seldom by over 0.3. Alloys and other metal-rich compounds of Mn are left out in r²SCAN+U, and one of them might lower the mixture.", "The magnetic order is undecided, since the lowest states are too close to rank with confidence.", "The ground state's Fermi level lies about 0.8 eV above a gap of about 0.8 eV, with 1 electron between them for every 20 atoms.", "The crystal comes out as a metal with its U, which suits insulators: a U favours moments, and an order of charges or orbitals that would open a gap can be missed."]}, "run_times": {"this_property": ["HSE06 single point, 2 runs (20 atoms, 4×4×4 k-mesh, spin-polarised): 37 to 61 s each on 16 vCPUs (AMD EPYC).", "PBEsol+U single point (20 atoms, 3×3×3 k-mesh, spin-polarised): 10 s on 4 vCPUs (AMD EPYC).", "PBEsol+U search for the lowest filling of the orbitals (20 atoms, 3×3×3 k-mesh, spin-polarised, light settings): 8.5 min on 4 vCPUs (AMD EPYC).", "PBEsol+U single point (20 atoms, 3×3×3 k-mesh, spin-polarised): 23 s on 4 vCPUs (AMD EPYC).", "Together these used 62 vCPU-minutes."]}}